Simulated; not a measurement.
{"formula": "Ba2AlSi", "space_group": "Amm2", "property": "plasma frequency and Fermi velocity", "method": {"name": "r²SCAN", "program": "The DFT code and BoltzTraP2 26.3.1", "known_error": "In our tests on 28 metals, its plasma frequencies missed the measured ones by 13% in the median and were mostly too high, most of all in the magnets Fe and FeSn, at 1.7 and 2.6 times the measured."}, "notes": ["BoltzTraP2 interpolated the bands from 660 irreducible k-points. The sums over the Fermi surface are at 300 K, without spin–orbit coupling. The plasma frequency is Drude's, unscreened. All electrons are taken to have one mean free path λ, which isn't calculated. Correlations that make electrons heavier are left out.", "These are the figures of the magnetic order that is given, and can change much with that order."], "caution": "The crystal's structure or ground state is in some doubt; see the notes after the results.", "structure": {"cell": {"a": 4.329, "b": 5.08, "c": 12.651}, "sites": [["Ba", "2a", 0, 0, 0], ["Ba", "2b", 0.5, 0, 0.281], ["Al", "2a", 0, 0, 0.6924], ["Si", "2b", 0.5, 0, 0.5799]], "relaxed_in": "r²SCAN", "starting_structure": "a calculated one from the Alexandria database"}, "values": {"plasma_frequency_eV": 1.66, "rms_fermi_velocity_1e5_m_per_s": 3.31, "resistivity_times_mean_free_path_1e-16_ohm_m2": 64.2, "lowest_plasma_frequency_eV": 0.7, "highest_plasma_frequency_eV": 2.15, "resistivity_times_mean_free_path_along_best_axis_1e-16_ohm_m2": 43.0, "resistivity_times_mean_free_path_along_worst_axis_1e-16_ohm_m2": 240, "spin_polarisation_of_current_percent": 18}, "ground_state": {"method": "r²SCAN", "program": "dft", "energy_above_hull_meV_per_atom": 34, "magnetic_order": "ferromagnetic", "kind_of_order_is_decided_in_this_method": false}, "notes_on_the_results": {"notes": ["The plasma frequency is 2.15 eV along a, 1.77 along b and 0.70 along c, with a root mean square of 1.66.", "The resistivity times λ is 43.0 × 10⁻¹⁶ Ω m² along a, 51.9 along b and 240 along c, with a harmonic mean of 64.2.", "The mean plasma frequency is 1.27 eV for the majority spin and 1.06 eV for the minority spin, which add in squares. In these sums the two spins have 0.14 and 0.19 states per eV and atom, with root-mean-square velocities of 3.96 and 2.77 × 10⁵ m/s. With one relaxation time, the current's spin polarisation is 18%, in favour of the majority spin.", "The remaining notes are on the crystal's structure and ground state.", "The magnetic order is undecided, since no order with opposed spins was tried. DFT often gives a metal weak moments that the real one lacks, so this one's may not be real."]}, "run_times": {"this_property": ["r²SCAN single point with band energies, 5 runs (4 atoms, 1,536 k-points, spin-polarised): from 17 s (bands at 320 k-points) to 29 s (bands at 257 k-points) on 16 vCPUs (AMD EPYC), summing to 1.9 min.", "BoltzTraP2, band interpolation and Boltzmann transport, 3 runs (4 atoms): from 3 s (6 bands, 100 irreducible k-points) to 4 s (6 bands, 660 irreducible k-points) on 4 vCPUs (AMD EPYC), summing to 10 s.", "Together these used 30 vCPU-minutes."]}}